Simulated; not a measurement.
{"material": "GaN with Be on 16.7% of the cation sites and Ti on 16.7% of the cation sites, stress-free", "series": ["GaN with 8 X on cation sites and 8 Ti on cation sites, in a cell of 48 formula units, stress-free: the element X changes", "GaN with n Be on cation sites and n Ti on cation sites, in a cell of 48 formula units, stress-free: the number n changes", "GaN with 8 Be on cation sites and 8 X on cation sites, in a cell of 48 formula units, stress-free: the element X changes"], "method": "Plane-wave PAW DFT in our DFT code, with static nuclei, in a neutral periodic cell of 48 formula units, Ga32Be8Ti8N48. Structures were searched with the learned potential PET-MAD, which also proposed the steps, and relaxed on r²SCAN+rVV10's forces at the k-point (¼, ¼, ¼). Values in r²SCAN, PBEsol and LDA are each relaxed again in that functional, on its own lattice, and HSE06's are single points on the r²SCAN+rVV10 structures. Energies, gaps and charges are taken on four k-points that include Γ, after a search for lower electronic states, which also tries spin in the main method, and in the others if the gap is narrow. A gap is between the last filled and the first empty level there, a defect's included. The smooth cutoff is centred at 570 eV, or 510 eV in HSE06. The cell's size and c/a are free, and it keeps its hexagonal shape. The cations are in one fixed quasi-random arrangement. Coordinations are Hoppe's effective ones, with their weighted bond lengths. The dopants' and vacancies' sites aren't searched again in the reversed state, so it can differ in energy. Uniform reversal is a climbing elastic band on which the columns of atoms along c are held in step. The atoms are otherwise free. A barrier is its top over the starting state. That top wasn't tested for a second unstable direction, so a lower way may lie beside it. The polarisation is half the charge that a reversal moves along c, by Berry phases. Those phases, and the images' and the reversed state's energies, are at (¼, ¼, ¼). The steepest slope is the field along c at which the band's own path would run downhill throughout. Nothing is relaxed in a field, so it only estimates the intrinsic coercive field. Real films switch by nuclei and moving walls, at lower fields. The free path holds no atoms, and its barrier depends on the cell's size. It was searched with PET-MAD, on which its way between the saddles rests. The other methods have only the saddle that is highest in the main one.", "known_errors": ["The checks against measurements give mean differences, for r²SCAN+rVV10 unless another method is named. Our marks were set beforehand. A value's is in brackets, and changes between compositions or stresses have to be within 50% of their size, with 80% going the right way.", "The polarisation, against the remanent one of AlScN, AlBN, AlYN, AlGdN, GaScN and ZnMgO films: 7% off on 15 values (mark 10%); the changes are 37% off; 6 of 6 go the right way. This met our marks.", "The steepest slope of a uniform reversal's energy against its polarisation, in stress-free cells, against alloy films' coercive fields: 4.0 times as large on 9 values (mark 50%). This missed our marks. In clamped AlScN it's 6 times. Films switch by nuclei and moving walls.", "That slope's relative changes, against those of coercive fields: the changes are 39% off; 12 of 14 go the right way. This met our marks.", "Barriers have no measured values. Other dopants weren't checked, nor the effects of vacancies.", "VASP's r²SCAN+rVV10 differs by 1% on 6 barriers (of 228 meV per formula unit on average).", "In undoped crystals, on 24 barriers (of 409 meV per formula unit on average), the differences from the RPA are 3% for r²SCAN+rVV10, 4% for r²SCAN, 8% for PBEsol, 4% for LDA and 2% for HSE06.", "The free path is searched twice, the second time harder, and the lower sound one is kept. ", "Our DFT code warns that the Berry phases' mesh is coarse, but 2×2×4 k-points changed 7 polarisations by 0.2% at most.", "Another quasi-random arrangement of the dopants changed 12 uniform barriers by 4% on average, and 19 meV per formula unit at most."], "starting_state": {"r²SCAN+rVV10": {"a_A": 3.146, "c_A": 5.057, "c_over_a": 1.608, "mean_u": 0.3797, "least_and_most_buckling_of_a_column_A": [0.56, 0.78], "volume_per_cation_site_A3": 21.67, "by_element": {"Ga": {"coordination": 4.0, "bond_A": 1.94, "bader_charge_e": 1.66}, "Be": {"coordination": 3.8, "bond_A": 1.803, "bader_charge_e": 1.73}, "Ti": {"coordination": 4.0, "bond_A": 1.92, "bader_charge_e": 2.04}, "N": {"coordination": 3.9, "bond_A": 1.911, "bader_charge_e": -1.73}}}, "gap_eV": {"r²SCAN+rVV10": 1.97, "HSE06": 2.82}}, "uniform_reversal": {"by the layered hexagonal structure": {"motion": "Each buckled layer flattens, and buckles the other way.", "barrier_meV_per_formula_unit": {"r²SCAN+rVV10": 311.1, "r²SCAN": 316.0, "PBEsol": 290.8, "LDA": 298.9, "HSE06": 313.4}, "polarisation_uC_per_cm2": {"r²SCAN+rVV10": 134.1, "r²SCAN": 133.6, "PBEsol": 133.9, "LDA": 136.3}, "steepest_slope_as_a_field_there_and_back_MV_per_cm": {"r²SCAN+rVV10": [25.1, 25.4], "r²SCAN": [25.5, 25.1], "PBEsol": [23.6, 24.0], "LDA": [24.9, 25.0]}, "reversed_state's_energy_meV_per_formula_unit": {"r²SCAN+rVV10": 0.4, "r²SCAN": 0.0, "PBEsol": 0.4, "LDA": 0.8}, "r²SCAN+rVV10": {"anions'_mean_travel_against_the_cations_A": 1.219, "effective_charge_of_an_anion_over_that_travel_e": -2.97, "images": {"charge_switched_uC_per_cm2": [0.0, 7.3, 19.5, 38.8, 65.1, 97.5, 133.7, 169.4, 201.7, 228.6, 248.7, 261.2, 268.1], "energy_meV_per_formula_unit": [0.0, 14.5, 54.5, 119.2, 203.1, 279.8, 310.8, 281.5, 208.2, 124.8, 57.7, 15.6, 0.4], "largest_force_left_eV_per_A": 0.07}}, "top": {"r²SCAN+rVV10": {"a_A": 3.252, "c_A": 4.644, "c_over_a": 1.428, "mean_u": 0.5003, "least_and_most_buckling_of_a_column_A": [-0.02, 0.02], "volume_per_cation_site_A3": 21.27, "by_element": {"Ga": {"coordination": 3.7, "bond_A": 1.938, "bader_charge_e": 1.7}, "Be": {"coordination": 3.0, "bond_A": 1.756, "bader_charge_e": 1.74}, "Ti": {"coordination": 4.0, "bond_A": 1.947, "bader_charge_e": 2.05}, "N": {"coordination": 3.5, "bond_A": 1.9, "bader_charge_e": -1.76}}}, "gap_eV": {"r²SCAN+rVV10": 1.01, "HSE06": 1.87}}}}, "changes": {"from": "GaN, stress-free", "the barrier to uniform reversal by the layered hexagonal structure, in meV per formula unit": {"r²SCAN+rVV10": -179.1, "r²SCAN": -179.4, "PBEsol": -177.3, "LDA": -188.1, "HSE06": -176.3, "methods_agree_on_the_sign": "yes"}, "the polarisation that reverses by the layered hexagonal structure, in μC/cm²": {"r²SCAN+rVV10": -0.1, "r²SCAN": 0.1, "PBEsol": 0.2, "LDA": -0.3, "methods_agree_on_the_sign": "too close to tell"}}, "r²SCAN+rVV10_structure_at_the_top_by_the_layered_hexagonal_structure": {"cell_A": [[9.756, 0.0, 0.0], [0.0, 11.266, 0.0], [0.0, 0.0, 9.288]], "fractional_positions": {"Ga": "0.9959 0.9944 0.9680; 0.1759 0.2454 0.9664; 0.0076 0.1692 0.2137; 0.9991 0.9978 0.4718; 0.1724 0.2431 0.4747; 0.0081 0.1652 0.7260; 0.1738 0.4132 0.7218; 0.9992 0.6661 0.2104; 0.1708 0.9220 0.2194; 0.0040 0.4988 0.4655; 0.9986 0.6676 0.7280; 0.1771 0.9243 0.7217; 0.3306 0.1648 0.2285; 0.4896 0.4137 0.2122; 0.4939 0.2456 0.4798; 0.3380 0.5044 0.9509; 0.5057 0.7608 0.9560; 0.4936 0.9249 0.2064; 0.4982 0.7612 0.4854; 0.4946 0.9245 0.7311; 0.8287 0.2406 0.9609; 0.6623 0.1613 0.2193; 0.6608 0.9970 0.4717; 0.8332 0.2469 0.4795; 0.6569 0.1660 0.7198; 0.8297 0.4165 0.7193; 0.6634 0.5039 0.9583; 0.8294 0.9173 0.2031; 0.6612 0.4989 0.4823; 0.8304 0.7517 0.4754; 0.6604 0.6650 0.7236; 0.8273 0.9159 0.7356", "Be": "0.1707 0.4121 0.2177; 0.3433 0.0065 0.9448; 0.3390 0.0051 0.4946; 0.3340 0.1680 0.7121; 0.4975 0.4132 0.7291; 0.3414 0.6638 0.7234; 0.6641 0.9929 0.9667; 0.8253 0.7560 0.9624", "Ti": "0.0029 0.5009 0.9735; 0.1700 0.7559 0.9557; 0.1705 0.7551 0.4848; 0.4963 0.2402 0.9585; 0.3317 0.6621 0.2202; 0.3350 0.4987 0.4893; 0.8339 0.4125 0.2197; 0.6672 0.6684 0.2147", "N": "0.0008 0.9997 0.2114; 0.1683 0.2638 0.2173; 0.0006 0.1657 0.4692; 0.1673 0.4138 0.4862; 0.0001 0.9961 0.7284; 0.1804 0.2441 0.7238; 0.0018 0.1660 0.9705; 0.1709 0.4188 0.9532; 0.0132 0.4936 0.2053; 0.1652 0.7517 0.2191; 0.0038 0.6663 0.4697; 0.1764 0.9206 0.4793; 0.9978 0.4989 0.7330; 0.1820 0.7418 0.7216; 0.9887 0.6756 0.9686; 0.1781 0.9172 0.9616; 0.3292 0.0017 0.2091; 0.4998 0.2482 0.2101; 0.3345 0.1552 0.4655; 0.4965 0.4140 0.4583; 0.3342 0.0178 0.7295; 0.4879 0.2595 0.7325; 0.3381 0.1564 0.9778; 0.4986 0.4182 0.9812; 0.3164 0.4953 0.2272; 0.5001 0.7521 0.2185; 0.3355 0.6680 0.4509; 0.4830 0.9239 0.4740; 0.3481 0.5088 0.7116; 0.4876 0.7453 0.7238; 0.3381 0.6702 0.9876; 0.5043 0.9283 0.9636; 0.6644 0.9973 0.2381; 0.8314 0.2478 0.2171; 0.6646 0.1702 0.4739; 0.8341 0.4182 0.4576; 0.6654 0.9997 0.7011; 0.8337 0.2497 0.7236; 0.6654 0.1483 0.9662; 0.8325 0.4146 0.9827; 0.6647 0.4976 0.2192; 0.8344 0.7482 0.2316; 0.6599 0.6660 0.4611; 0.8347 0.9163 0.4679; 0.6550 0.4926 0.7217; 0.8296 0.7464 0.7092; 0.6768 0.6730 0.9788; 0.8199 0.9086 0.9705"}}, "run_times": ["one route's r²SCAN+rVV10 relaxations and elastic bands in our DFT code, with starts and steps from PET-MAD (96 atoms): 1,016 s on 8 vCPUs (AMD EPYC 9755).", "a search for paths with PET-MAD, and its r²SCAN+rVV10 saddles in our DFT code, 2 runs (96 atoms): 3,175 to 4,206 s each on 16 vCPUs (AMD EPYC, AMD EPYC 9755).", "r²SCAN+rVV10 single points in our DFT code, with a search for lower electronic states and Bader charges (96 atoms): 1,275 s on 8 vCPUs (AMD EPYC 9755).", "the phases, bands and saddle relaxed again in r²SCAN, in our DFT code, with steps from PET-MAD (96 atoms): 823 s on 8 vCPUs (AMD EPYC 9755).", "r²SCAN single points in our DFT code, with a search for lower electronic states (96 atoms): 562 s on 8 vCPUs (AMD EPYC 9755).", "the phases, bands and saddle relaxed again in PBEsol, in our DFT code, with steps from PET-MAD (96 atoms): 454 s on 8 vCPUs (AMD EPYC 9755).", "PBEsol single points in our DFT code, with a search for lower electronic states (96 atoms): 115 s on 8 vCPUs (AMD EPYC 9755).", "the phases, bands and saddle relaxed again in LDA, in our DFT code, with steps from PET-MAD (96 atoms): 636 s on 8 vCPUs (AMD EPYC 9755).", "LDA single points in our DFT code, with a search for lower electronic states (96 atoms): 87 s on 8 vCPUs (AMD EPYC 9755).", "HSE06 single points in our DFT code, with a search for lower electronic states (96 atoms): 89 s on one H100.", "r²SCAN+rVV10 single points in our DFT code, with a search for lower electronic states and Berry phases (96 atoms): 700 s on 8 vCPUs (AMD EPYC 9755).", "r²SCAN single points in our DFT code, with a search for lower electronic states and Berry phases (96 atoms): 641 s on 8 vCPUs (AMD EPYC 9755).", "PBEsol single points in our DFT code, with a search for lower electronic states and Berry phases (96 atoms): 180 s on 8 vCPUs (AMD EPYC 9755).", "LDA single points in our DFT code, with a search for lower electronic states and Berry phases (96 atoms): 129 s on 8 vCPUs (AMD EPYC 9755)."]}